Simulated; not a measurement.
{"formula": "AgFe2S3", "space_group": "Cmce", "property": "band gap and magnetic moments under pressure", "method": {"name": "r²SCAN, from cells of slightly less and more volume with the shape and atoms relaxed, at 0 K", "program": "dft", "known_error": "In our tests of r²SCAN on nine mostly stiff crystals without moments, the gap's dE/d ln V was on average 1.0 eV from the measured one and its dE/dP 7 meV per GPa, though a soft crystal's error per GPa can be many times that, and those tests say nothing of a magnet's slopes."}, "notes": ["The remaining notes are on the crystal's structure and ground state.", "A real form can lie above another if it is made at high pressure or temperature. DFT can also misrank two forms, as r²SCAN puts rutile above anatase, and hcp Co above bcc.", "r²SCAN's large moments can open a gap in a chalcogenide or pnictide of Fe, Co or Ni that is really a metal, as FeSe is, though a real gap may also be over twice as wide.", "r²SCAN can choose the wrong magnetic order, or give one to a crystal that really has none."], "caution": "Some of these results are doubtful; see the notes after them.", "structure": {"cell": {"a": 11.589, "b": 6.589, "c": 12.943}, "sites": [["Ag", "8f", 0, 0.1451, 0.1956], ["Fe", "16g", 0.1648, 0.1592, 0.4372], ["S", "8f", 0, 0.2082, 0.876], ["S", "16g", 0.1768, 0.172, 0.6144]], "relaxed_in": "r²SCAN", "starting_structure": "a measured one from the Crystallography Open Database"}, "values": {"gap_slope_with_pressure_meV_per_GPa": -27.6, "gap_slope_with_log_volume_eV": 0.98, "least_direct_gap_slope_with_log_volume_eV": 0.98, "log_moment_slope_with_log_volume": 0.29, "hydrostatic_bulk_modulus_GPa": 35.4}, "ground_state": {"method": "r²SCAN", "program": "dft", "energy_above_hull_meV_per_atom": 6, "band_gap_eV": 0.95, "magnetic_order": "antiferromagnetic"}, "notes_on_the_results": {"notes": ["With 2% less and more volume (steps of 0.02 in ln V), and the shape and atoms relaxed, in the same magnetic order, the pressure changes by +0.74 and −0.68 GPa, which is a bulk modulus of 35.4 GPa. Each 1% of volume changes a by 0.06%, b by 0.22% and c by 0.72%.", "The r²SCAN gap changes by −20 meV when squeezed and by +19 meV when stretched, so dE/d ln V is 0.98 eV and dE/dP is −27.6 meV per GPa.", "The gap stays direct, so the least direct gap has nearly the same slope.", "The integral of the spin density's size, which is 1.22 μB per atom, changes by −0.58% when squeezed and by +0.58% when stretched, so d ln m/d ln V is 0.29.", "A slope of under 1 eV in the volume is within the method's error, so even its sign is unsure.", "The remaining notes are on the crystal's structure and ground state.", "The crystal lies 6 meV per atom above another structure of this formula, a measured one (COD 9013697) in space group P2_1/c."]}, "run_times": {"this_property": ["r²SCAN relaxation in a fixed cell, 8 runs (24 atoms, 108 k-points, spin-polarised): from 66 s (2 steps) to 2.9 min (5 steps) on 16 vCPUs, summing to 16 min.", "r²SCAN single point with band energies, 3 runs (24 atoms, 108 k-points, bands at 23 k-points, spin-polarised): 57 to 58 s each on 16 vCPUs (AMD EPYC), summing to 2.9 min.", "Together these used 5.0 vCPU-hours."]}}